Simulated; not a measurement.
{"formula": "CaAg3Au", "space_group": "I4mm", "property": "electric field gradients and quadrupole couplings", "method": {"name": "r²SCAN", "program": "dft", "known_error": "These runs use's own PAW data, which differ from the ground state's."}, "notes": ["The gradients are for atoms at rest. Vzz is the tensor's principal value of largest size. A coupling is the size of eQVzz/h, for the isotope's tabulated quadrupole moment Q (Stone, IAEA, INDC(NDS)-0833, 2021). A site's number counts its element's sites in the structure's order.", "Spin–orbit coupling is left out, which can move the gradients at and beside Au. In our tests it moved some heavy elements' by next to nothing, and Bi's in Bi₂Se₃ by over half."], "caution": "Some of these results are doubtful; see the notes after them.", "values": {"sites": {"Ca": {"Vzz_1e21_V_per_m2": 2.31, "asymmetry": 0.0, "isotope": "43Ca", "quadrupole_coupling_size_MHz": 2.28, "highest_NQR_line_MHz": 0.488}, "Ag1": {"Vzz_1e21_V_per_m2": -12.0, "asymmetry": 0.0}, "Ag2": {"Vzz_1e21_V_per_m2": 2.77, "asymmetry": 0.42}, "Au": {"Vzz_1e21_V_per_m2": -29.8, "asymmetry": 0.0, "Vzz_axis": "along c (towards a neighbouring Ag)", "isotope": "197Au", "quadrupole_coupling_size_MHz": 394, "highest_NQR_line_MHz": 197}}}, "structure": {"cell": {"a": 4.036, "c": 13.188}, "sites": [["Ca", "2a", 0, 0, 0], ["Ag", "2a", 0, 0, 0.3835], ["Ag", "4b", 0, 0.5, 0.2372], ["Au", "2a", 0, 0, 0.5872]], "relaxed_in": "r²SCAN", "starting_structure": "a calculated one from the Alexandria database"}, "ground_state": {"method": "r²SCAN", "program": "dft", "energy_above_hull_meV_per_atom": 79, "magnetic_order": "none"}, "notes_on_the_results": {"notes": ["By Löwdin's projections in the DFT code, Au's d orbitals hold 9.75 electrons, and dxy + dx²−y² − (dxz + dyz)/2 − dz² is +0.01, with z along the axis of Vzz. These counts move charge from anions to cations, so they compare only between sites with like neighbours, and to about 0.03 electron. A positive imbalance makes Vzz more positive, but uneven p orbitals, which aren't counted, often outweigh it.", "The gradient at Au is less sure than the known error says. Those of linear gold(I) were 11 to 38% too small, and those of square-planar gold(III) up to 1.9 mm/s off, most of all where the measured one is near zero.", "At Ca, Ag1 and Ag2, a coarser mesh of k-points may change the gradient by up to a quarter, or by 0.04 × 10²¹ V/m² where it is small."]}, "run_times": {"this_property": ["r²SCAN single point with electric field gradients (5 atoms, 4,000 k-points): 84 s on 4 vCPUs (Intel Xeon).", "r²SCAN single point with electric field gradients on a coarser k-mesh as a check (5 atoms, 1,728 k-points): 74 s on 4 vCPUs (Intel Xeon).", "r²SCAN single point (5 atoms, 800 k-points): 36 s on 4 vCPUs (Intel Xeon).", "Together these used 13 vCPU-minutes."]}}